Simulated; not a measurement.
{"formula": "ZnInAlSe4", "space_group": "I-4", "property": "second-order optical susceptibility", "method": {"name": "r²SCAN perturbation theory to third order, for the electrons at low frequency with the ions held, on the structure from r²SCAN+rVV10", "program": "The DFT code, with our own scripts for the figures over directions", "known_error": "In our tests on 17 crystals with gaps over 1.5 eV in r²SCAN, a main entry was typically 15% from the one measured with infrared light and at worst 3 times it, in NaNO₂, and small entries were far rougher."}, "notes": ["The response has local fields but no excitons, and keeps r²SCAN's own gap, which is about 2.1 eV on its k-mesh, though a mesh can miss the band edges.", "d is half of χ⁽²⁾, in Voigt's notation with x, y and z along a, b and c. Symmetry, and Kleinman's at low frequency, gives the entries that aren't listed, and all change sign in the inverted crystal.", "A powder's d is Kurtz and Perry's root mean square over orientations, which ignores phase matching. The largest d is a size, without its sign.", "The remaining notes are on the crystal's structure and ground state.", "The gap in r²SCAN+rVV10 is typically 20 to 30% too narrow, by our tests."], "values": {"powder_d_pm_per_V": 23.4, "largest_d_with_pump_and_harmonic_polarised_alike_pm_per_V": 31.9, "light_polarised_for_that_d": "at θ = 55° from z and φ = −40° from x", "d_pm_per_V": {"d14": 27.2, "d31": -4.63}, "refractive_indices_for_light_polarised": {"across c": 2.523, "along c": 2.51}, "miller_ratio_pm_per_V": 0.153}, "structure": {"cell": {"a": 5.557, "c": 11.404}, "sites": [["Zn", "2a", 0, 0, 0], ["In", "2c", 0, 0.5, 0.25], ["Al", "2b", 0, 0, 0.5], ["Se", "8g", 0.2195, 0.2703, 0.6249]], "relaxed_in": "r²SCAN+rVV10", "starting_structure": "a calculated one from the Open Quantum Materials Database"}, "ground_state": {"method": "r²SCAN+rVV10", "program": "dft", "energy_above_hull_meV_per_atom": 2, "magnetic_order": "none"}, "notes_on_the_results": {"notes": ["Miller's ratio is the powder's d over the cube of the mean linear susceptibility. The run bounds its own numerical error at 0.03 pm/V in an entry of d."]}, "run_times": {"this_property": ["r²SCAN DFPT Raman tensors and χ⁽²⁾ with their ground state (7 atoms, 4×4×4 k-mesh, 7×7×7 k-mesh for the density and further k-points of its own for the field's response): 2.2 min on 16 vCPUs (Intel Xeon)."]}}